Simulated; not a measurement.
{"formula": "Mg4IrIn", "space_group": "C2/c", "property": "Mössbauer parameters", "of": {"nucleus": "193Ir"}, "method": {"name": "r²SCAN", "program": "dft", "known_error": "These runs use the DFT code's usual PAW data, as the ground state did."}, "notes": ["The hyperfine field rests on the calculated magnetic order, leaves out its orbital and dipolar parts, which can be as large, and isn't given as a value. It has hardly been tested at this nucleus, and may be several times off.", "Spin–orbit coupling is left out, which can move the gradients at and beside Ir and In. In our tests it moved some heavy elements' by next to nothing, and Bi's in Bi₂Se₃ by over half.", "The gradients are those of the magnetic state, whose order, uneven filling of the orbitals or slight distortion can give a site a gradient or an asymmetry that the structure's symmetry forbids.", "The remaining notes are on the crystal's structure and ground state.", "r²SCAN can give a metal moments that are too large, or that the real one lacks, and can choose the wrong order."], "caution": "The crystal's structure or ground state is in some doubt; see the notes after the results.", "structure": {"cell": {"a": 8.149, "b": 12.458, "c": 5.348, "beta": 109.53}, "sites": [["Mg", "8f", 0.1144, 0.1722, 0.0606], ["Mg", "8f", 0.2175, 0.4237, 0.354], ["Ir", "4e", 0, 0.0021, 0.25], ["In", "4e", 0, 0.6288, 0.25]], "relaxed_in": "r²SCAN", "starting_structure": "a calculated one from the Alexandria database"}, "values": {"sites": {"Ir": {"isomer_shift_mm_per_s": 1.06, "quadrupole_splitting_mm_per_s": -5.87, "Vzz_1e21_V_per_m2": -38.0, "asymmetry": 0.12, "Vzz_axis": "along c (towards a neighbouring Ir)", "contact_hyperfine_field_T": null}}}, "ground_state": {"method": "r²SCAN", "program": "dft", "energy_above_hull_meV_per_atom": 70, "magnetic_order": "antiferromagnetic"}, "notes_on_the_results": {"notes": ["The parameters are for atoms at rest. Velocities are for the γ ray of 73 keV. The splitting has the sign of eQVzz, for the ground level's tabulated quadrupole moment Q of +751 mb (Stone, IAEA, INDC(NDS)-0833, 2021).", "At Ir the calculation gives a contact hyperfine field of size 3.7 T.", "By Löwdin's projections in the DFT code, Ir's d orbitals hold 8.59 electrons, and dxy + dx²−y² − (dxz + dyz)/2 − dz² is +0.32, with z along the axis of Vzz. These counts move charge from anions to cations, so they compare only between sites with like neighbours, and to about 0.03 electron. A positive imbalance makes Vzz more positive, but uneven p orbitals, which aren't counted, often outweigh it.", "The isomer shift is against Ir metal, from the density at the nucleus by a straight line that is fitted to the measured shifts of 7 sites. So few sites make the known error itself unsure, and five of them are complex ions, which we calculated in salts of our own choice.", "The remaining notes are on the crystal's structure and ground state.", "Spin–orbit coupling takes the ground state's density of states at the Fermi level from 0.35 to 0.42 per eV per atom.", "The moments vanish in a run with spin–orbit coupling, so the magnetic order that is given may exist only without it."]}, "run_times": {"this_property": ["r²SCAN single point with electric field gradients (24 atoms, 384 k-points, spin-polarised): 4.9 min on 16 vCPUs (Intel Xeon).", "r²SCAN single point with electric field gradients on a coarser k-mesh as a check (24 atoms, 196 k-points, spin-polarised): 10 min on 16 vCPUs (Intel Xeon).", "r²SCAN single point (24 atoms, 180 k-points, spin-polarised): 5.5 min on 16 vCPUs (Intel Xeon).", "Together these used 5.5 vCPU-hours."]}}